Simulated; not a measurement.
{"formula": "BiCuSCl2", "space_group": "Cmcm", "property": "Seebeck coefficient against doping and temperature", "of": {"carriers": "holes"}, "method": {"name": "Boltzmann equation at a constant relaxation time, on HSE06's bands with spin–orbit coupling, as our own script fitted them to its levels and r²SCAN's", "program": "The DFT code and BoltzTraP2 26.3.1", "known_error": "In our tests on 16 doped crystals with gaps under 1 eV in r²SCAN, it missed 66 measured coefficients by 20 μV/K in the median, and nine in ten by under 70. Our checks add no k-points between the lines that a note describes, so a value can occasionally be off by several times what they show, above all where many bands cross near an edge, as in a supercell."}, "notes": ["Each mass is that of one parabolic band with as many holes and the same conductivity or Seebeck coefficient. Those are of the holes alone, and count the undoped crystal's own among them.", "The values without an axis are for grains of all orientations side by side.", "While one sign of carrier conducts, the coefficient depends on how the relaxation time changes with energy, and not on its length. The second set of values has scattering in proportion to the density of states, which in doped crystals missed measurements by more, nearly always falling short, and sometimes had the wrong sign.", "Doping only moves the Fermi level in the static crystal's bands, which is crude at 10²¹ per cm³. Phonon drag and polarons are left out, and whether the crystal can be so doped or so heated isn't calculated.", "The remaining notes are on the crystal's structure and ground state.", "r²SCAN binds monovalent Cu in halides too weakly against divalent Cu and the metal, by 0.3 to 0.5 eV for each Cu atom in our tests against measurement. So it makes the real CuCl, CuBr and CuI unstable, and halides with less Cu too stable.", "The ground state's two gaps alone don't show whether spin–orbit coupling has inverted the bands.", "r²SCAN puts Cu's and Ag's filled d levels too high, so such a compound's gap is typically 1 to 2 eV too narrow, and can close.", "With spin–orbit coupling a gap in r²SCAN is usually too narrow, unless the bands are inverted, so it needn't be nearer the real one than the gap without."], "caution": "Some of these results are doubtful; see the notes after them.", "structure": {"cell": {"a": 4.04, "b": 12.805, "c": 8.482}, "sites": [["Bi", "4c", 0, 0.2971, 0.25], ["Cu", "4a", 0, 0, 0], ["S", "4c", 0, 0.9365, 0.25], ["Cl", "8f", 0, 0.3527, 0.5623]], "relaxed_in": "r²SCAN", "starting_structure": "a measured one from the Crystallography Open Database"}, "values": {"net_doping_per_cm3": [1e+18, 1e+19, 1e+20, 1e+21], "seebeck_coefficient_microvolt_per_K": {"300 K": [638, 442, 256, 105], "600 K": [741, 542, 346, 160], "900 K": [714, 583, 385, 191]}, "seebeck_coefficient_with_scattering_by_density_of_states_microvolt_per_K": {"300 K": [525, 329, 154, 64], "600 K": [669, 471, 280, 133], "900 K": [517, 541, 349, 173]}, "seebeck_coefficient_by_axis_microvolt_per_K": {"a": {"300 K": [651, 453, 261, 91], "600 K": [730, 532, 335, 145], "900 K": [530, 571, 376, 182]}, "b": {"300 K": [605, 408, 224, 80], "600 K": [707, 509, 313, 131], "900 K": [736, 556, 358, 167]}, "c": {"300 K": [662, 465, 278, 124], "600 K": [763, 565, 368, 177], "900 K": [776, 598, 400, 202]}}, "conductivity_over_relaxation_time_1e18_per_ohm_m_s": {"300 K": [0.018, 0.18, 1.7, 14], "600 K": [0.014, 0.14, 1.4, 13], "900 K": [0.013, 0.13, 1.3, 12]}, "conductivity_over_relaxation_time_by_axis_1e18_per_ohm_m_s": {"a": {"300 K": [0.011, 0.11, 1.1, 9.1], "600 K": [0.0087, 0.087, 0.86, 7.5], "900 K": [0.0086, 0.073, 0.72, 6.6]}, "b": {"300 K": [0.02, 0.2, 1.8, 11], "600 K": [0.012, 0.12, 1.2, 9.2], "900 K": [0.0095, 0.092, 0.9, 7.8]}, "c": {"300 K": [0.023, 0.23, 2.3, 22], "600 K": [0.022, 0.22, 2.2, 22], "900 K": [0.022, 0.21, 2.1, 21]}}, "undoped_seebeck_coefficient_microvolt_per_K": {"600 K": -449, "900 K": -302}, "undoped_seebeck_coefficient_with_scattering_by_density_of_states_microvolt_per_K": {"600 K": -905, "900 K": -622}, "undoped_seebeck_coefficient_by_axis_microvolt_per_K": {"a": {"600 K": -946, "900 K": -671}, "b": {"600 K": 504, "900 K": 287}, "c": {"600 K": 188, "900 K": 251}}, "undoped_conductivity_over_relaxation_time_1e18_per_ohm_m_s": {"600 K": 5.5e-05, "900 K": 0.0055}, "undoped_conductivity_over_relaxation_time_by_axis_1e18_per_ohm_m_s": {"a": {"600 K": 9.8e-05, "900 K": 0.01}, "b": {"600 K": 2e-05, "900 K": 0.0019}, "c": {"600 K": 4.7e-05, "900 K": 0.0047}}, "undoped_carriers_of_each_sign_per_cm3": {"600 K": 1100000000000000.0, "900 K": 1.3e+17}, "fermi_level_below_the_valence_band_top_eV": {"300 K": [-0.12, -0.05, 0.01, 0.1], "600 K": [-0.31, -0.19, -0.07, 0.08], "900 K": [-0.52, -0.34, -0.16, 0.04]}, "conductivity_mass_in_electron_masses": {"300 K": [1.6, 1.6, 1.7, 2.0], "600 K": [2.0, 2.0, 2.0, 2.2], "900 K": [2.2, 2.2, 2.2, 2.4]}, "seebeck_mass_in_electron_masses": {"300 K": [3.1, 3.1, 3.3, 3.8], "600 K": [3.4, 3.4, 3.4, 3.3], "900 K": [3.1, 3.1, 3.1, 3.0]}, "highest_power_factor_over_relaxation_time_1e10_W_per_m_K2_s": {"300 K": 17, "600 K": 33, "900 K": 43}, "doping_at_that_power_factor_per_cm3": {"300 K": 6e+20, "600 K": 9e+20, "900 K": 1e+21}, "seebeck_coefficient_at_that_power_factor_microvolt_per_K": {"300 K": 134, "600 K": 169, "900 K": 191}, "gap_of_these_bands_eV": 1.26}, "ground_state": {"method": "r²SCAN", "program": "dft", "energy_above_hull_meV_per_atom": 31, "magnetic_order": "none"}, "notes_on_the_results": {"notes": ["The bands are r²SCAN's, corrected by a fit to HSE06's own levels at 41 k-points. Near the edges the fit misses a point that is left out of it by about 4 meV, on average.", "The bands have a gap of 1.26 eV, against a gap of 0.45 eV in r²SCAN with spin–orbit coupling.", "Within 0.3 eV of their top, the valence bands have maxima at the zone-boundary point k = (0, 1, 0) (one valley) and at a point near k = (0.33, 0, 0) (2 valleys, 0.03 eV lower). Here k is in the reciprocal axes of the conventional cell. Valleys with a barrier of under 15 meV between them count as one. Where two bands cross, the interpolation can make the crossing look like a valley.", "The sums count the calculated bands' states within 1.2 eV of the band edges, with BoltzTraP2's limit on the Fermi function's argument (fd._FD_XMAX) set to 60. For the second set, our script finds the mean squared velocity at each energy in bins of 0.005 meV, on up to eight randomly shifted k-meshes.", "BoltzTraP2 interpolated the bands from 640 k-points that symmetry leaves distinct, and misses further points near the edges by about 1 meV. The crystal's lattice planes lie up to 8.5 Å apart, so each k-point near a band edge was put on a line of 12 across the zone, at right angles to those planes. As a check, the sums were repeated with lines of half as many, and with a Fourier series that is smoother from one line to the next, each time with other random shifts. That changes the given tables of Seebeck coefficients and conductivities by 3% or less, with a coefficient's size taken as at least 86 μV/K and at most 500.", "The undoped crystal's own electrons and holes change the coefficient by 10 μV/K or more up to 10¹⁸ per cm³ at 900 K, and the second set's often at heavier doping and lower temperature too. Those values hang on the gap, and on giving electrons and holes the same relaxation time.", "The undoped values hang on the gap, and the coefficient above all on the assumption that electrons and holes have the same relaxation time. At 600 K they hold only for a perfect crystal, since a real one's defects can outnumber so few carriers. At 300 K so few carriers cross the gap that they aren't given.", "The highest power factor is sought among the dopings of 10¹⁷ to 10²¹ per cm³ that give the coefficient the carriers' own sign, and leave the Fermi level within 0.5 eV of the gap. At 900 K it is still rising at one of those limits."]}, "run_times": {"this_property": ["r²SCAN+SOC single point with band energies, 9 runs (10 atoms, 96 k-points): from 15 s (bands at 11 k-points) to 51 s (bands at 123 k-points) on 16 vCPUs, summing to 4.7 min.", "Gaussian-process model of a hybrid's correction to the bands, 3 runs: 1 s each on 4 vCPUs (Intel Xeon), summing to 3 s.", "HSE06+SOC single point with band energies, 2 runs (10 atoms, 24 k-points, light settings): 2.0 min (bands at 12 k-points) and 2.7 min (bands at 18 k-points) on 16 vCPUs (AMD EPYC).", "BoltzTraP2, band interpolation and Boltzmann transport, 3 runs (10 atoms, 6 bands): from 7 s to 9 s (both of those: 640 irreducible k-points) on 4 vCPUs (Intel Xeon), summing to 24 s.", "BoltzTraP2, band interpolation and search for valleys (10 atoms, 6 bands, 276 irreducible k-points): 3 s on 4 vCPUs (Intel Xeon).", "Together these used 2.5 vCPU-hours."]}}